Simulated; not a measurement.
{"formula": "Ga3PSe3", "space_group": "Pmn2_1", "property": "elastic stiffness", "method": {"name": "r²SCAN, from the stresses under strains of about 1% with the atoms relaxed, at 0 K", "program": "dft", "known_error": "In our tests of r²SCAN on semiconductors and insulators without moments, the bulk modulus was typically 6% from the measured one (167 crystals), and the shear modulus 4%, mostly too high (57)."}, "notes": ["The constants are the independent ones, in Voigt's notation, with x along a and y in the plane of a and b.", "The first three moduli are a polycrystal's, as Hill's means of Reuss's and Voigt's bounds, and they give the sound speeds and the Debye temperature. The hydrostatic bulk modulus is a single crystal's, in the limit of zero pressure. The minimum conductivity is Cahill's estimate of what vibrations alone would carry in the same solid fully disordered, at high temperature, and isn't the crystal's.", "An elastically stable crystal can still have unstable vibrations.", "The remaining notes are on the crystal's structure and ground state.", "The gap in r²SCAN is typically 20 to 30% too narrow, by our tests."], "values": {"bulk_modulus_GPa": 45.2, "shear_modulus_GPa": 28.7, "young_modulus_GPa": 71.0, "poisson_ratio": 0.24, "elastically_stable": true, "elastic_constants_GPa": {"C11": 115, "C12": 8.8, "C13": 29.1, "C22": 91.0, "C23": 28.2, "C33": 71.0, "C44": 33.6, "C55": 38.6, "C66": 14.0}, "density_g_per_cm3": 4.77, "hydrostatic_bulk_modulus_GPa": 44.9, "bulk_modulus_bounds_GPa": [44.9, 45.5], "shear_modulus_bounds_GPa": [26.0, 31.3], "universal_anisotropy_index": 1.0, "bulk_over_shear_modulus": 1.58, "young_moduli_along_x_y_z_GPa": [103, 79.7, 56.2], "linear_compressibilities_along_x_y_z_per_TPa": [5.93, 7.76, 8.57], "longitudinal_sound_speed_km_per_s": 4.18, "transverse_sound_speed_km_per_s": 2.45, "mean_sound_speed_km_per_s": 2.72, "debye_temperature_K": 282, "minimum_lattice_thermal_conductivity_W_per_m_K": 0.61}, "structure": {"cell": {"a": 3.86, "b": 15.504, "c": 5.553}, "sites": [["Ga", "2a", 0, 0.0587, 0], ["Ga", "2a", 0, 0.5683, 0.0077], ["Ga", "2a", 0, 0.8108, 0.0114], ["P", "2a", 0, 0.9368, 0.2537], ["Se", "2a", 0, 0.1916, 0.2349], ["Se", "2a", 0, 0.4329, 0.2329], ["Se", "2a", 0, 0.6889, 0.2604]], "relaxed_in": "r²SCAN", "starting_structure": "a calculated one, made by putting other elements into a structure from the Materials Project or the Crystallography Open Database and relaxing it with the learned potential PET-OMat"}, "ground_state": {"method": "r²SCAN", "program": "dft", "energy_above_hull_meV_per_atom": 6, "magnetic_order": "none"}, "run_times": {"this_property": ["r²SCAN relaxation in a fixed cell for the elastic constants, 7 runs (14 atoms, 72 k-points): from 51 s to 5.2 min (both of those: 5 steps) on 4 vCPUs, summing to 17 min."]}}